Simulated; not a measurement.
{"formula": "Sb2S3", "space_group": "P-1", "property": "point defect", "of": {"defect": "Cl on S's site", "site": ["S", "2i", 0.0593, 0.0904, 0.3766]}, "method": {"name": "HSE06 supercell at one k-point, with the atoms held where r²SCAN+rVV10 left them after a search in PBEsol, and corrected for its size", "program": "VASP 6.6.1, with our DFT code for the band gap and the permittivities, and pydefect 0.10.1 for the correction"}, "notes": ["Only the nearest neighbours are listed, so longer bonds may be left out.", "The remaining notes are on the crystal's structure and ground state.", "The gap in r²SCAN+rVV10 is typically 20 to 30% too narrow, by our tests."], "caution": "Some of these results are doubtful; see the notes after them.", "values": {"host_band_gap_eV": 2.44, "stable_charges": [1, -1], "further_charges_may_be_stable": true, "transition_levels": [{"charges": "+1/-1", "above_valence_band_eV": 1.59, "below_conduction_band_eV": 0.85}]}, "structure": {"cell": {"a": 6.211, "b": 8.804, "c": 10.501, "alpha": 100.19, "beta": 97.85, "gamma": 89.09}, "sites": [["Sb", "2i", 0.0624, 0.1378, 0.1507], ["Sb", "2i", 0.1632, 0.8184, 0.3454], ["Sb", "2i", 0.42, 0.6965, 0.6632], ["Sb", "2i", 0.3882, 0.3664, 0.8343], ["S", "2i", 0.0593, 0.0904, 0.3766], ["S", "2i", 0.0383, 0.27, 0.8752], ["S", "2i", 0.2321, 0.394, 0.2366], ["S", "2i", 0.2777, 0.4308, 0.6141], ["S", "2i", 0.3106, 0.7678, 0.8841], ["S", "2i", 0.4879, 0.892, 0.2608]], "relaxed_in": "r²SCAN+rVV10", "starting_structure": "a guess, made by putting other elements into another crystal's structure, and relaxing or resizing it with learned potentials"}, "ground_state": {"method": "r²SCAN+rVV10", "program": "our DFT code", "energy_above_hull_meV_per_atom": 39, "magnetic_order": "none"}, "notes_on_the_results": {"notes": ["Charges from +1 to −1 were calculated, in a supercell of 60 atoms whose images lie 10.9 Å apart. There, at one mean-value k-point, away from Γ, VASP relaxed 14 defect structures with PBEsol, and then, with r²SCAN+rVV10, the best at each charge that the defect held. A relaxation stops, often at its first step in the second functional, once it is predicted to gain under 4 meV more in the first or 8 meV in the second, and that gain is counted. One that runs out of steps may have up to 50 meV left. The size correction (after Kumagai and Oba) uses a static permittivity of 8.0 to 12.2 by axis. Of three sites it is on the one that is lowest at a charge of +1, by 0.08 and 0.14 eV in PBEsol. Its other charges were started only there, and on another site its levels may differ. Of the six sites that S has, only three were calculated.", "VASP then ran HSE06 on three of the defect's structures and on the perfect cell, with the atoms held. Those are the states that were stable in r²SCAN or might become so, and the hybrid hasn't tested any other charge. The valence-band top is the perfect cell's highest level, moved by r²SCAN's step from its k-point to the true top, and the gap of 2.4 eV is HSE06's by our DFT code. These values leave out spin–orbit coupling, which narrows the ground state's gap by 0.03 eV.", "As the Fermi level rises through the gap, the defect's charge goes from +1 to −1. (+1/−1) lies 1.59 eV above the valence-band top and 0.85 eV below the conduction-band bottom. It takes more than one electron at once, but there the charge 0 lies 0.06 eV higher, so near that a negative U isn't shown.", "Counting from the valence-band top, the study from r²SCAN+rVV10's energies, in the same gap, has (+1/−1) at 1.53 eV.", "At a charge of +1, it has 1 Sb at 2.48 Å, where S had 2 Sb at 2.45 to 2.48 Å (of which 1 Sb is now 3.03 Å away). At a charge of −1, it has 2 Sb at 2.61 to 3.11 Å and 1 S at 3.06 Å, where S had 2 Sb at 2.45 to 2.48 Å (of which 1 Sb is now 4.00 Å away), and lies 1.8 Å off the site, and one Sb atom has moved 0.8 Å towards the defect's site.", "At a charge of +1 at least one starting structure didn't settle, or rearranged the whole cell, and is left out.", "HSE06 often makes so wide a gap too narrow, by a few tenths of an eV or, in the widest, by over 2 eV, so levels may lie further from one edge or both than is given, and one just inside the true gap may be missed.", "The remaining notes are on the crystal's structure and ground state.", "The crystal lies 39 meV per atom above another structure of this formula, one from the Materials Project in space group Pnma, whose strongest bonds, judged by their lengths, form chains."], "on_the_method": {"known_error": "Twenty donors' levels were 0.13 eV from measured ones on average, but the eight deeper than 0.1 eV were 0.3 off and the worst 1.2."}}, "run_times": {"this_property": ["Our DFT code, r²SCAN single point (20 atoms, 24 k-points): 18 s on 4 vCPUs (AMD EPYC).", "Our DFT code, r²SCAN single point (20 atoms, 72 k-points): 14 s on 16 vCPUs (AMD EPYC).", "Our DFT code, r²SCAN single point with band energies, 3 runs (20 atoms, 24 k-points): from 9 s (bands at 15 k-points) to 14 s (bands at 45 k-points) on 16 vCPUs (AMD EPYC), summing to 36 s.", "Our DFT code, HSE06 single point with band energies (20 atoms, 24 k-points, bands at 4 k-points): 4.2 min on 32 vCPUs (AMD EPYC).", "Our DFT code, r²SCAN single point with band energies (20 atoms, 40 k-points, bands at 4 k-points): 11 s on 16 vCPUs (AMD EPYC).", "Our DFT code, r²SCAN DFPT Γ-point phonons, permittivity and Born charges with their ground state (20 atoms, 36 k-points, further k-points of its own for the field's response): 2.2 min on 16 vCPUs (AMD EPYC).", "pydefect, finite-size charge corrections, 15 runs: 2 to 4 s each on 4 vCPUs (AMD EPYC), summing to 39 s.", "Its runs, timed or not, include those on the perfect crystal, and the semilocal search for the defect's structures."]}}